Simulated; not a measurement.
{"formula": "Tb2TiO5", "space_group": "Pnma", "property": "orbital make-up of the electronic states", "method": {"name": "r²SCAN, with Löwdin's projections of the states", "program": "our DFT code", "known_error": "In our tests on 61 crystals, our DFT code and VASP agreed within 0.05 eV on a centre and 1 point on a share nine times in ten, but another choice of orbitals often changes a share by 10 to 60% of itself, and typically moves a centre by 0.1 eV, or by 0.3 for an early metal's d and 0.7 for a metal's p."}, "notes": ["Our DFT code projects the states on free atoms' orbitals, made orthogonal by Löwdin's method, and our own script averages over energy, so counts and shares are approximate.", "A shell's centre is the mean energy of the middle 80% of its filled states, over all its element's atoms, and its marks are the means around their 10% and 90% points. Its count includes its share of the bonds, so a formally empty shell has one too.", "What a shell has below the lowest energy that is counted, as in the 2s bands of N, O and F, is left out, so its count can be short.", "Energies are from the valence-band top, and states are counted down to −12 eV. A shell may have gaps between its marks, so its centre is a mean and needn't be a level. Weight in a distant band can pull a mark far out, and the centre too.", "The shares of the highest filled and the lowest empty state are means over any states that are degenerate with them. Those within 0.3 eV can differ, since a flatter band nearby can outweigh that state.", "The rest of the states lies in shells that aren't named, such as most elements' outer s, or in no orbital, as between the atoms. Most metals' empty p shells aren't projected on, so their neighbours' counts and shares take in part of that weight.", "The d shell of Tb is wide enough to take in part of the neighbours' states, so its weight in the filled states can be too high.", "The remaining notes are on the crystal's structure and ground state.", "Tb is calculated as trivalent, with its 4f electrons held in the core, so their moment and levels are left out. Its PAW file is pslibrary's, regenerated with an added f projector that was set by agreement with VASP.", "Tb's filled 4f level can really lie above the anions' bands, and narrow the gap greatly.", "The gap in r²SCAN is usually too narrow, unless a real 4f level lies inside it."], "caution": "The crystal's structure or ground state is in some doubt; see the notes after the results.", "structure": {"cell": {"a": 10.381, "b": 3.704, "c": 11.275}, "sites": [["Tb", "4c", 0.1145, 0.25, 0.2233], ["Tb", "4c", 0.1367, 0.25, 0.5558], ["Ti", "4c", 0.1745, 0.25, 0.8802], ["O", "4c", 0.008, 0.25, 0.8455], ["O", "4c", 0.2238, 0.25, 0.0419], ["O", "4c", 0.257, 0.25, 0.7298], ["O", "4c", 0.2643, 0.25, 0.3829], ["O", "4c", 0.4933, 0.25, 0.1049]], "relaxed_in": "r²SCAN", "starting_structure": "a calculated one from the Materials Project"}, "values": {"filled_shells": {"Tb 5d": {"electrons_per_atom": 1.2, "centre_eV": -2.38, "lower_mark_eV": -3.7, "upper_mark_eV": -0.8}, "Ti 3d": {"electrons_per_atom": 2.0, "centre_eV": -2.95, "lower_mark_eV": -3.8, "upper_mark_eV": -1.5}, "O 2p": {"electrons_per_atom": 4.9, "centre_eV": -1.87, "lower_mark_eV": -3.6, "upper_mark_eV": -0.4}}, "shares_within_0.3_eV_of_the_valence_band_top_percent": {"O 2p": 94, "Tb 5d": 3, "Ti 3d": 1, "the rest": 2}, "shares_within_0.3_eV_of_the_conduction_band_bottom_percent": {"Ti 3d": 85, "O 2p": 9, "Tb 5d": 5, "the rest": 1}, "shares_of_the_highest_filled_state_percent": {"O 2p": 95, "Tb 5d": 3, "the rest": 1}, "shares_of_the_lowest_empty_state_percent": {"Ti 3d": 87, "Tb 5d": 6, "O 2p": 6}}, "ground_state": {"method": "r²SCAN", "program": "our DFT code", "energy_above_hull_meV_per_atom": 0, "magnetic_order_without_4f_moments": "none"}, "notes_on_the_results": {"notes": ["The remaining notes are on the crystal's structure and ground state.", "Learned potentials relaxed some other structures of this formula and put them higher, and DFT didn't calculate them, so one may still be lower."]}, "run_times": {"this_property": ["Our DFT code, r²SCAN single point with density of states (32 atoms, 63 k-points, 450-point k-mesh for the density of states): 72 s on 16 vCPUs (AMD EPYC)."]}}